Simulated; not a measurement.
{"formula": "La2O3", "space_group": "Ia-3", "property": "point defect", "of": {"defect": "O vacancy"}, "method": {"name": "DD-RSH-CAM supercell at one k-point, with the atoms relaxed from where r²SCAN left them after a search in PBEsol, and corrected for its size, with r²SCAN's changes of energy in a larger supercell of 160 atoms", "program": "VASP 6.6.1, with our DFT code for the band gap and the permittivities, and pydefect 0.10.1 for the correction", "known_error": "Seven anion vacancies' levels were 0.2 eV from measured ones on average; those tests had no larger supercell and no relaxation in the hybrid."}, "notes": ["Charges from +2 to −2 were calculated, in a supercell of 80 atoms whose images lie 11.4 Å apart. There, at one mean-value k-point, away from Γ, VASP relaxed nine defect structures with PBEsol, and then, with r²SCAN, the best at each charge that the defect held. A relaxation stops, often at its first step in the second functional, once it is predicted to gain under 4 meV more in the first or 8 meV in the second, and that gain is counted. One that runs out of steps may have up to 50 meV left. The size correction (after Kumagai and Oba) uses a static permittivity of 17.3.", "In our tests on nine oxides of Zn, Cd or main-group metals, DD-RSH-CAM's gap was always wider than the measured one, by 0.7 eV on average. So this gap may be too wide, and levels may lie nearer one edge or both than is given.", "The remaining notes are on the crystal's structure and ground state.", "The gap in r²SCAN is typically 20 to 30% too narrow, by our tests."], "caution": "Some of these results are doubtful; see the notes after them.", "structure": {"cell": {"a": 11.379}, "sites": [["La", "8a", 0, 0, 0], ["La", "24d", 0.2789, 0, 0.25], ["O", "48e", 0.102, 0.1393, 0.6285]], "relaxed_in": "r²SCAN", "starting_structure": "a calculated one from the Materials Project"}, "values": {"host_band_gap_eV": 6.22, "stable_charges": [2, 1, 0, -1], "transition_levels": [{"charges": "+2/+1", "above_valence_band_eV": 3.93, "below_conduction_band_eV": 2.29}, {"charges": "+1/0", "above_valence_band_eV": 5.06, "below_conduction_band_eV": 1.15}, {"charges": "0/-1", "above_valence_band_eV": 5.46, "below_conduction_band_eV": 0.76}], "capture_of_a_carrier": {"charge_before": 1, "captures": "hole", "zero_phonon_line_eV": 3.93, "relaxation_energy_eV": 0.81, "mean_phonon_energy_meV": 49, "huang_rhys_factor": 16.6, "classical_barrier_to_nonradiative_capture_eV": 2.99, "emission_peak_if_radiative_eV": 3.12, "emission_width_at_300_K_eV": 0.55}}, "ground_state": {"method": "r²SCAN", "program": "our DFT code", "energy_above_hull_meV_per_atom": 0, "magnetic_order": "none"}, "notes_on_the_results": {"notes": ["VASP then relaxed the perfect cell and four of the defect's structures in DD-RSH-CAM, on the same lattice. The perfect cell's atoms moved by up to 0.01 Å, which gained 0.02 eV, and the defect's structures were given the same moves beforehand. The valence-band top is the perfect cell's highest level, moved by r²SCAN's step from its k-point to the true top. The gap of 6.22 eV is DD-RSH-CAM's by our DFT code on r²SCAN's structure, plus the 0.03 eV by which relaxing widened it at the cell's k-point. DD-RSH-CAM's share of exact exchange falls from 100% at short range to 25% at long range, which is the inverse of the crystal's electronic permittivity, and is half way between at 0.4 Å.", "With r²SCAN, VASP also relaxed the states that are stable or nearly so in a larger supercell, of 160 atoms whose images lie 16.1 Å apart, and corrected them likewise. That changed their energies by 0.00 eV at +2, 0.00 eV at +1, +0.01 eV at 0 and +0.03 eV at −1. DD-RSH-CAM wasn't run in that cell, and its energies at those charges are given the same changes.", "As the Fermi level rises through the gap, the defect's charge goes from +2 to +1, then 0, then −1. (+2/+1) lies 3.93 eV above the valence-band top and 2.29 eV below the conduction-band bottom. (+1/0) lies 5.06 eV above the valence-band top and 1.15 eV below the conduction-band bottom. (0/−1) lies 5.46 eV above the valence-band top and 0.76 eV below the conduction-band bottom.", "Counting from the valence-band top, the study from r²SCAN's energies, in HSE06's gap of 4.9 eV, has (+2/+1) at 2.97 eV; (+1/0) at 4.13 eV; (0/−1) at 4.42 eV. That puts (+2/+1) 1.96 eV, (+1/0) 0.79 eV and (0/−1) 0.51 eV below HSE06's conduction-band bottom.", "At a charge of +2, its 4 nearest La (at first 2.41 to 2.50 Å away) move about 0.25 Å outwards. At a charge of +1, with one unpaired electron and 74% of the atoms' spin on four La, its 4 nearest La (at first 2.41 to 2.50 Å away) move about 0.15 Å outwards. At a charge of 0, its 4 nearest La (at first 2.41 to 2.50 Å away) move about 0.1 Å outwards. At a charge of −1, with one unpaired electron and 62% of the atoms' spin on five La, its 4 nearest La (at first 2.41 to 2.50 Å away) move by 0.1 to 0.3 Å outwards.", "The defect's own relaxation in DD-RSH-CAM gained 0.06 eV at +2, 0.02 eV at +1, 0.02 eV at 0 and 0.03 eV at −1.", "At a charge of +1 the defect can capture a hole from the valence-band top, which frees 3.93 eV. The atoms then move, by 2.6 amu^½ Å in mass-weighted distance, and give 0.81 eV to phonons, so the emission peaks at 3.12 eV. Of that relaxation, 0.31 eV is the correction for the cell's size, mostly for the ions' polarisation beyond it. The motion and its forces are only those within the cell. By the forces that set off that motion, the phonons' mean energy is 49 meV, and so the Huang–Rhys factor is 17. That makes the band 0.47 eV wide at half its height in the cold, and 0.55 eV at 300 K. The two states' parabolas cross 3.0 eV up, which is the classical barrier to capture without light. Any error in DD-RSH-CAM's gap passes into these energies. Stiff modes rule the phonons' mean energy, so the Huang–Rhys factor is a lower bound. This hybrid's light wasn't checked against measurement.", "Much of the conduction-band bottom lies on La, whose 4f levels r²SCAN misplaces, so the defect's levels are less sure than usual.", "Another form of this crystal is 3 meV per atom lower, so this one may be unstable to a distortion that this supercell can't hold."]}, "run_times": {"this_property": ["Our DFT code, r²SCAN DFPT permittivity and Born charges with their ground state (40 atoms, 3×3×3 k-mesh, further k-points of its own for the field's response): 28 s on 16 vCPUs (AMD EPYC).", "Our DFT code, RPA@r²SCAN dielectric matrix at one q-point with its ground state (40 atoms, 1 k-point, 3,073 empty bands, 100 eV screening cutoff): 2.3 min on 16 vCPUs (AMD EPYC).", "Our DFT code, DD-RSH-CAM single point (40 atoms, 2×2×2 k-mesh): 1.8 min on 16 vCPUs (AMD EPYC).", "Our DFT code, DD-RSH-CAM's screened stand-in single point with band energies (40 atoms, 2×2×2 k-mesh, bands at 2 k-points): 3.0 min on 16 vCPUs (AMD EPYC).", "Our DFT code, r²SCAN single point (40 atoms, 3×3×3 k-mesh): 14 s on 4 vCPUs (AMD EPYC).", "Our DFT code, HSE06 single point with band energies (40 atoms, 2×2×2 k-mesh, bands at 2 k-points): 3.7 min on 16 vCPUs (AMD EPYC).", "Our DFT code, r²SCAN single point with band energies (40 atoms, 3×3×3 k-mesh, bands at 4 k-points): 11 s on 16 vCPUs (AMD EPYC).", "Our DFT code, r²SCAN DFPT Γ-point phonons, permittivity and Born charges with their ground state (40 atoms, 3×3×3 k-mesh, further k-points of its own for the field's response): 2.3 min on 16 vCPUs (AMD EPYC).", "pydefect, finite-size charge corrections, 18 runs: 2 to 3 s each on 4 vCPUs (AMD EPYC), summing to 45 s.", "Its runs, timed or not, include those on the perfect crystal, and the semilocal search for the defect's structures."]}}